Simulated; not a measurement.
{"formula": "HfZn", "space_group": "Pm-3m", "property": "plasma frequency and Fermi velocity", "method": {"name": "r²SCAN", "program": "The DFT code and BoltzTraP2 26.3.1", "known_error": "In our tests on 28 metals, its plasma frequencies missed the measured ones by 13% in the median and were mostly too high, most of all in the magnets Fe and FeSn, at 1.7 and 2.6 times the measured."}, "notes": ["BoltzTraP2 interpolated the bands from 3311 irreducible k-points. The sums over the Fermi surface are at 300 K, without spin–orbit coupling. The plasma frequency is Drude's, unscreened. All electrons are taken to have one mean free path λ, which isn't calculated. Correlations that make electrons heavier are left out."], "structure": {"cell": {"a": 3.279}, "sites": [["Hf", "1a", 0, 0, 0], ["Zn", "1b", 0.5, 0.5, 0.5]], "relaxed_in": "r²SCAN", "starting_structure": "a calculated one from the Materials Project"}, "values": {"plasma_frequency_eV": 2.8, "rms_fermi_velocity_1e5_m_per_s": 4.77, "resistivity_times_mean_free_path_1e-16_ohm_m2": 31.2}, "ground_state": {"method": "r²SCAN", "program": "dft", "energy_above_hull_meV_per_atom": 11, "magnetic_order": "none"}, "notes_on_the_results": {"notes": ["On their own k-mesh, these sums have 0.23 states per eV and atom at the Fermi level."]}, "run_times": {"this_property": ["r²SCAN single point with band energies, 9 runs (2 atoms, 1,372 k-points): from 5 s (bands at 85 k-points) to 18 s (bands at 3,311 k-points) on 4 vCPUs (AMD EPYC), summing to 81 s.", "BoltzTraP2, band interpolation and Boltzmann transport, 4 runs (2 atoms, 2 bands): from 5 s (85 irreducible k-points) to 33 s (1,240 irreducible k-points) on 4 vCPUs (AMD EPYC), summing to 52 s.", "BoltzTraP2, band interpolation and Boltzmann transport (2 atoms, 2 bands, 3,311 irreducible k-points): 2.6 min on 32 vCPUs (AMD EPYC).", "Together these used 93 vCPU-minutes."]}}